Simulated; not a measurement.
{"series": "Cl in place of Ni at the grain boundaries of NiSi2 (fluorite)", "what_changes": "the boundary", "about": "These values are gathered from the members' own records, and the series may have further members that aren't given here. A pair of members is compared in the methods that have both. The methods disagree on it if two put it in opposite orders, each by more than any stated margin, and it's otherwise too close to tell if one is within that margin. Signs are counted likewise. A percentage is null where the mean size is within the margin. Agreement between methods doesn't show that they're right.", "quantities": [{"quantity": "segregation energy, in eV: the guest's lowest form at the boundary less its lowest in the bulk, so negative where it's bound", "methods_and_checks": ["r²SCAN relaxations, from a learned potential's search, with the other methods as single points on those structures, scaled to their own lattices. They're at 0 K, with one guest in a small periodic cell. A guest is kept to its named sort of site, in the bulk too, though it may prefer another. In our tests on 6 cases in conducting compounds, twice the area moved the lowest segregation energy by 0.03 eV on average (3% of the mean size, and at most 0.05 eV), and the change in the work of separation by 0.02 eV on average (2% of the mean size, and at most 0.03 eV). Harder searches on other potentials found a form over 0.05 eV lower, in the bulk or at the boundary, in 1 of 20 random cases, and on the faces in 1 of 20. The wider cells were of NiAl, RuAl and TiN, the searches were in those, ZrN and TaN, and neither had a silicide or an antisite. Too few measurements could be compared to pass or fail our segregation energies in conducting compounds. Against the only one, a loosely measured free energy in NiAl, r²SCAN bound the guest too strongly, by 438% of the measured size."], "members": [{"member": "Σ3 (111)[1-10] symmetric tilt boundary", "r²SCAN": -2.88, "PBEsol": -2.74, "RPBE": -2.58}, {"member": "Σ11 (113)[1-10] symmetric tilt boundary", "note": "A form that counts at the boundary moves three or more of the host's atoms by over 0.6 Å in this narrow cell, so its energy may depend on the coverage. ", "r²SCAN": -2.61, "PBEsol": -2.37, "RPBE": -2.31}, {"member": "Σ5 (310)[001] symmetric tilt boundary", "r²SCAN": -3.21, "PBEsol": -2.98, "RPBE": -2.79}, {"member": "Σ5 (210)[001] symmetric tilt boundary", "r²SCAN": -3.58, "PBEsol": -3.14, "RPBE": -3.15}], "agreement": {"margin": 0.05, "all methods": {"on_each_member's_sign": {"agree": 4, "disagree": 0}, "on_each_pair's_order": {"agree": 6, "disagree": 0}}, "PBEsol against r²SCAN": {"on_each_member's_sign": {"agree": 4, "disagree": 0}, "on_each_pair's_order": {"agree": 6, "disagree": 0}, "mean_difference": 0.262, "mean_absolute_difference_as_percent_of_the_mean_size": 8.6, "mean_absolute_difference_in_changes_between_members_as_percent_of_their_mean_size": 28.1}, "RPBE against r²SCAN": {"on_each_member's_sign": {"agree": 4, "disagree": 0}, "on_each_pair's_order": {"agree": 6, "disagree": 0}, "mean_difference": 0.362, "mean_absolute_difference_as_percent_of_the_mean_size": 11.8, "mean_absolute_difference_in_changes_between_members_as_percent_of_their_mean_size": 15.7}}}, {"quantity": "change in the ideal work of separation, in eV for each guest, when the boundary is parted into two free faces, with the guest in its lowest form on or just under either face", "methods_and_checks": ["r²SCAN relaxations, from a learned potential's search, with the other methods as single points on those structures, scaled to their own lattices. They're at 0 K, with one guest in a small periodic cell. A guest is kept to its named sort of site, in the bulk too, though it may prefer another. In our tests on 6 cases in conducting compounds, twice the area moved the lowest segregation energy by 0.03 eV on average (3% of the mean size, and at most 0.05 eV), and the change in the work of separation by 0.02 eV on average (2% of the mean size, and at most 0.03 eV). Harder searches on other potentials found a form over 0.05 eV lower, in the bulk or at the boundary, in 1 of 20 random cases, and on the faces in 1 of 20. The wider cells were of NiAl, RuAl and TiN, the searches were in those, ZrN and TaN, and neither had a silicide or an antisite. Too few measurements could be compared to pass or fail our changes to cohesion in conducting compounds. r²SCAN had the right sign for 0 of 2 guests that mechanical tests find to strengthen NiAl's boundaries, or for 2 of 2 with the guest left where the cut finds it. No other compound was checked."], "members": [{"member": "Σ3 (111)[1-10] symmetric tilt boundary", "r²SCAN": -2.67, "PBEsol": -2.06, "RPBE": -2.42}, {"member": "Σ11 (113)[1-10] symmetric tilt boundary", "note": "A form that counts at the boundary moves three or more of the host's atoms by over 0.6 Å in this narrow cell, so its energy may depend on the coverage. ", "r²SCAN": -3.7, "PBEsol": -3.28, "RPBE": -3.44}, {"member": "Σ5 (310)[001] symmetric tilt boundary", "note": "A form on the faces that relaxed about 0.3 eV lower isn't counted, since in it the guest and another defect lie apart. A form that counts on the faces moves three or more of the host's atoms by over 0.6 Å in this narrow cell, so its energy may depend on the coverage. So its faces are metastable, and the value of a guest that disturbs them is unsure by up to about 0.9 eV. ", "r²SCAN": -3.82, "PBEsol": -3.3, "RPBE": -3.43}, {"member": "Σ5 (210)[001] symmetric tilt boundary", "note": "A form on the faces that relaxed about 0.5 eV lower isn't counted, since in it the guest and another defect lie apart. A form that counts on the faces moves three or more of the host's atoms by over 0.6 Å in this narrow cell, so its energy may depend on the coverage. ", "r²SCAN": -3.22, "PBEsol": -2.88, "RPBE": -3.0}], "agreement": {"margin": 0.05, "all methods": {"on_each_member's_sign": {"agree": 4, "disagree": 0}, "on_each_pair's_order": {"agree": 5, "disagree": 0, "too_close_to_tell": 1}}, "PBEsol against r²SCAN": {"on_each_member's_sign": {"agree": 4, "disagree": 0}, "on_each_pair's_order": {"agree": 5, "disagree": 0, "too_close_to_tell": 1}, "mean_difference": 0.473, "mean_absolute_difference_as_percent_of_the_mean_size": 14.1, "mean_absolute_difference_in_changes_between_members_as_percent_of_their_mean_size": 23.2}, "RPBE against r²SCAN": {"on_each_member's_sign": {"agree": 4, "disagree": 0}, "on_each_pair's_order": {"agree": 5, "disagree": 0, "too_close_to_tell": 1}, "mean_difference": 0.28, "mean_absolute_difference_as_percent_of_the_mean_size": 8.4, "mean_absolute_difference_in_changes_between_members_as_percent_of_their_mean_size": 13.2}}}]}